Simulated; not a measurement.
{"formula": "Ca3MnSc3Se8", "space_group": "R-3m", "property": "band gap", "method": {"name": "HSE06, without phonons or spin–orbit coupling", "program": "dft", "known_error": "In our tests HSE06 left no gap in two magnets that are measured to have one of about 1 eV or more."}, "notes": ["The calculation keeps the crystal's symmetry, so it could miss a gap that needs orbitals or charges to order, or atoms to pair.", "The remaining notes are on the crystal's structure and ground state.", "Without a U, r²SCAN can turn an insulating sulfide or selenide with moments into a metal, as r²SCAN did GaV₄S₈ in our tests, though most such metals had no gap in HSE06 either.", "r²SCAN can give a metal moments that are too large, or that the real one lacks, and can choose the wrong order."], "caution": "The crystal's structure or ground state is in some doubt; see the notes after the results.", "structure": {"cell": {"a": 7.885, "c": 20.011}, "sites": [["Ca", "9d", 0.5, 0, 0.5], ["Mn", "3a", 0, 0, 0], ["Sc", "9e", 0.5, 0, 0], ["Se", "6c", 0, 0, 0.2563], ["Se", "18h", 0.1651, 0.8349, 0.5908]], "relaxed_in": "r²SCAN", "starting_structure": "a calculated one from the Alexandria database"}, "values": {"band_gap_eV": 0.0}, "ground_state": {"method": "r²SCAN", "program": "dft", "energy_above_hull_meV_per_atom": 60, "band_gap_eV": 0.0, "magnetic_order": "antiferromagnetic", "kind_of_order_is_decided_in_this_method": false}, "notes_on_the_results": {"notes": ["The remaining notes are on the crystal's structure and ground state.", "The magnetic order is undecided, since the lowest states are too close to rank with confidence.", "The ground state's Fermi level lies about 0.5 eV above a gap of about 0.5 eV, with 2 electrons between them for every 30 atoms."]}, "run_times": {"this_property": ["HSE06 single point with band energies, 2 runs (30 atoms, 16 k-points, bands at 6 k-points, spin-polarised): 2.8 to 3.2 min each on 32 vCPUs (Intel Xeon).", "PBEsol+U single point, 2 runs (30 atoms, 4 k-points, spin-polarised): 10 to 13 s each on 4 vCPUs (Intel Xeon).", "PBEsol+U search for the lowest filling of the orbitals (30 atoms, 4 k-points, spin-polarised, light settings): 16 s on 4 vCPUs (Intel Xeon).", "Together these used 3.3 vCPU-hours."]}}